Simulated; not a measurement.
{"formula": "Li2NbBr6", "space_group": "R-3", "property": "effective masses", "method": {"name": "r²SCAN+rVV10 without spin–orbit coupling or phonons, as the bare bands' conductivity masses, averaged over each edge's carriers at 300 K", "program": "The DFT code and BoltzTraP2 26.3.1", "known_error": "We have no test on magnets or on bands as narrow as its holes', whose masses depend strongly on the functional, and whose real carriers often hop as small polarons."}, "notes": ["A carrier's mass is the harmonic mean over directions.", "The distance to the next band is the least at one k-point, among the states within 0.1 eV of the edge.", "The masses are averaged over magnetic domains.", "A density-of-states mass is that of one band with both spins which would hold as many carriers.", "The moments are held in their order, which a real crystal may have lost at 300 K. Another order, even of nearly the same energy, can halve or double a heavy mass.", "Coordinates of k are in the reciprocal axes of the conventional cell.", "The remaining notes are on the crystal's structure and ground state.", "Without a U, the gap in r²SCAN+rVV10 of a compound with moments on an open d shell can be several times too narrow.", "r²SCAN+rVV10 can choose the wrong magnetic order, or give one to a crystal that really has none."], "caution": "Some of these results are doubtful; see the notes after them.", "values": {"electron_mass_mₑ": 2.5, "electron_masses_by_direction_mₑ": {"in the ab plane": 1.9, "along c": 9.5}, "electron_density_of_states_mass_mₑ": 2.1, "effective_density_of_conduction_states_at_300_K_per_cm3": 7.6e+19, "conduction_bottom_at": "zone-boundary point k = (0.5, 0, 0.5)", "distance_to_the_next_conduction_band_of_its_spin_eV": 0.1, "distance_to_the_conduction_bottom_of_the_other_spin_eV": 0.49, "hole_mass_mₑ": 3.6, "hole_masses_by_direction_mₑ": {"in the ab plane": 3.0, "along c": 6.2}, "hole_density_of_states_mass_mₑ": 3.5, "effective_density_of_valence_states_at_300_K_per_cm3": 1.6e+20, "valence_top_at": "near k = (0.41, 0.02, 1.1)", "distance_to_the_next_valence_band_of_its_spin_eV": 1.64, "distance_to_the_valence_top_of_the_other_spin_eV": 1.68}, "structure": {"cell": {"a": 6.594, "c": 18.497}, "sites": [["Li", "6c", 0, 0, 0.3326], ["Nb", "3a", 0, 0, 0], ["Br", "18f", 0.0018, 0.3203, 0.0811]], "relaxed_in": "r²SCAN+rVV10", "starting_structure": "a calculated one, made by putting other elements into a structure from the Materials Project or the Crystallography Open Database and relaxing it with the learned potential PET-OMat"}, "ground_state": {"method": "r²SCAN+rVV10", "program": "dft", "energy_above_hull_meV_per_atom": 16, "magnetic_order": "ferromagnetic", "kind_of_order_is_decided_in_this_method": false}, "notes_on_the_results": {"notes": ["The gap of these bands, 0.25 eV, is well under HSE06's, 1.31, so their edges may be other states than the real ones, or have other shapes.", "The remaining notes are on the crystal's structure and ground state.", "The magnetic order is undecided, since the lowest states are too close to rank with confidence.", "A distortion to a lower symmetry strains the crystal by up to 0.5% and shifts atoms by up to 0.02 Å, which is averaged out in the structure that is given."]}, "run_times": {"this_property": ["r²SCAN+rVV10 single point with band energies, 6 runs (9 atoms, 180 k-points, spin-polarised): from 18 s (bands at 1 k-point) to 69 s (bands at 320 k-points) on 16 vCPUs (Intel Xeon), summing to 4.4 min.", "BoltzTraP2, band interpolation and Boltzmann transport (9 atoms, 4 bands, 488 irreducible k-points): 9 s on 4 vCPUs (Intel Xeon).", "Together these used 70 vCPU-minutes."]}}